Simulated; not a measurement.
{"formula": "Ti2Pd2GaSb", "space_group": "I-42d", "property": "Raman spectrum", "method": {"name": "harmonic modes at Γ, from force constants, Born charges and Raman tensors by perturbation theory in r²SCAN, with Placzek's formula for a powder's areas at 532 nm and 300 K, off resonance", "program": "The DFT code, with our own scripts for the modes, their symmetries and their areas", "known_error": "In our tests on 40 insulators, half of 110 measured Raman lines were met within 1.4%, and nine in ten within 7%."}, "notes": ["Strongest means of largest area. Widths aren't calculated, and a narrow line may stand taller.", "Only a few kinds of bond are examined in naming a mode's motion, so it may also stretch others.", "Stability away from Γ wasn't calculated.", "The values leave out spin–orbit coupling.", "The remaining notes are on the crystal's structure and ground state.", "In an intermetallic compound, boride, carbide or silicide of a transition metal, the gap in r²SCAN can be too wide as well as too narrow."], "caution": "Some of these results are doubtful; see the notes after them.", "structure": {"cell": {"a": 6.068, "c": 12.092}, "sites": [["Ti", "8c", 0, 0, 0.2438], ["Pd", "8d", 0.242, 0.25, 0.125], ["Ga", "4a", 0, 0, 0], ["Sb", "4b", 0, 0, 0.5]], "relaxed_in": "r²SCAN", "starting_structure": "a calculated one from the Open Quantum Materials Database"}, "values": {"lines_allowed_by_symmetry": 20, "strongest_line_cm-1": null, "strongest_line_percent_of_area": null, "strongest_line_efficiency_1e-9_per_cm_per_sr": null, "total_efficiency_1e-9_per_cm_per_sr": null, "lines": [{"frequency_cm-1": 104, "symmetry": "E", "area_percent_of_strongest": null, "kinetic_energy_and_motion": "Sb 48%, Pd 47%"}, {"frequency_cm-1": 110, "symmetry": "B1", "area_percent_of_strongest": null, "kinetic_energy_and_motion": "Sb 53%, Pd 39%"}, {"frequency_cm-1": 111, "symmetry": "E", "area_percent_of_strongest": null, "kinetic_energy_and_motion": "Pd 59%, Ga 28%"}, {"frequency_cm-1": 114, "symmetry": "B2", "area_percent_of_strongest": null, "kinetic_energy_and_motion": "Pd 49%, Sb 32%, Ga 19%"}, {"frequency_cm-1": 140, "symmetry": "E", "area_percent_of_strongest": null, "kinetic_energy_and_motion": "Ga 49%, Sb 26%, Ti 19%"}, {"frequency_cm-1": 147, "symmetry": "B1", "area_percent_of_strongest": null, "kinetic_energy_and_motion": "Ga 62%, Ti 20%"}, {"frequency_cm-1": 159, "symmetry": "A1", "area_percent_of_strongest": null, "kinetic_energy_and_motion": "Pd 95%"}, {"frequency_cm-1": 163, "symmetry": "E", "area_percent_of_strongest": null, "kinetic_energy_and_motion": "Ti 44%, Ga 29%, Pd 22%"}, {"frequency_cm-1": 176, "symmetry": "E", "area_percent_of_strongest": null, "kinetic_energy_and_motion": "Pd 34%, Sb 31%, Ti 28%; stretches Pd–Sb"}, {"frequency_cm-1": 190, "symmetry": "E", "area_percent_of_strongest": null, "kinetic_energy_and_motion": "Ga 45%, Pd 21%, Sb 19%"}, {"frequency_cm-1": 194, "symmetry": "B2", "area_percent_of_strongest": null, "kinetic_energy_and_motion": "Ga 41%, Pd 26%, Sb 22%; stretches Pd–Sb"}, {"frequency_cm-1": 201, "symmetry": "B2", "area_percent_of_strongest": null, "kinetic_energy_and_motion": "Pd 47%, Ga 23%, Sb 19%"}, {"frequency_cm-1": 205, "symmetry": "B1", "area_percent_of_strongest": null, "kinetic_energy_and_motion": "Pd 52%, Sb 29%, Ga 17%; stretches Pd–Sb"}, {"frequency_cm-1": 221, "symmetry": "E", "area_percent_of_strongest": null, "kinetic_energy_and_motion": "Ti 63%, Pd 30%"}, {"frequency_cm-1": 229, "symmetry": "E", "area_percent_of_strongest": null, "kinetic_energy_and_motion": "Ti 55%, Pd 20%, Ga 17%"}, {"frequency_cm-1": 232, "symmetry": "B2", "area_percent_of_strongest": null, "kinetic_energy_and_motion": "Ti 58%, Pd 36%"}, {"frequency_cm-1": 234, "symmetry": "A1", "area_percent_of_strongest": null, "kinetic_energy_and_motion": "Ti 95%"}, {"frequency_cm-1": 249, "symmetry": "B1", "area_percent_of_strongest": null, "kinetic_energy_and_motion": "Ti 75%, Ga 17%"}, {"frequency_cm-1": 262, "symmetry": "E", "area_percent_of_strongest": null, "kinetic_energy_and_motion": "Ti 79%"}, {"frequency_cm-1": 263, "symmetry": "E", "area_percent_of_strongest": null, "kinetic_energy_and_motion": "Ti 75%"}], "optical_modes_by_where_symmetry_allows_them": {"Raman": "2A1 + 4B1", "Raman and infrared": "4B2 + 10E", "neither Raman nor infrared": "3A2"}, "mean_electronic_permittivity": 21.9}, "ground_state": {"method": "r²SCAN", "program": "dft", "energy_above_hull_meV_per_atom": 8, "magnetic_order": "none"}, "notes_on_the_results": {"notes": ["In r²SCAN the least direct gap is only 0.63 eV, under our limit of 0.7 eV, below which a response of third order depends strongly on the gap, and may not be converged. So the lines' areas are unsettled, and nothing that rests on them counts as a value.", "By the unsettled areas, the line of largest area, at 221 cm⁻¹ and of symmetry E, has an efficiency of 8932 × 10⁻⁹ per cm and steradian, and 27% of the area of all the transverse lines. Together, they have 32717 × 10⁻⁹ per cm and steradian.", "The line at 190 cm⁻¹ is 69% as strong as the strongest, so the calculation's error could make them change places.", "With a least direct gap of only 0.63 eV in r²SCAN, the Raman strengths are rough, and in our test a gap of 1.2 eV gave ZnO the wrong strongest line. They grow fast as a gap narrows, so any error in the gap shows in them, and a laser of 2.33 eV that is near the real gap, or above it, gives other strengths, by resonance.", "Polar modes are given at their transverse frequencies, with only the Raman area that is scattered within about 15 cm⁻¹ of those. Their longitudinal and oblique waves scatter at other frequencies, up to 272 cm⁻¹, and are left out of the lines, the total and the shares."]}, "run_times": {"this_property": ["r²SCAN DFPT Γ-point phonons, permittivity and Born charges with their ground state (12 atoms, 200 k-points, further k-points of its own for the field's response): 2.3 min on 16 vCPUs (Intel Xeon).", "r²SCAN DFPT Raman tensors and χ⁽²⁾ with their ground state (12 atoms, 4×4×4 k-mesh, 6×6×6 k-mesh for the density and further k-points of its own for the field's response): 6.6 min on 16 vCPUs (Intel Xeon).", "Together these used 2.4 vCPU-hours."]}}